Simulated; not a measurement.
{"formula": "La2Pt4CuSi3", "space_group": "P-4m2", "property": "surface energy and work function", "of": {"face": "(1 0 0)", "terminations": ["LaPt2CuSi, with LaPt2Si2 at 2.15 Å beneath it as cut", "LaPt2Si2, with LaPt2CuSi at 2.15 Å beneath it as cut"]}, "method": {"name": "r²SCAN on a slab", "program": "dft", "known_error": "In our r²SCAN tests, work functions were 0.2 eV too low on average and up to 0.7 (37 faces of 16 crystals), and five elements' mean surface energies within 21% of measurement; compounds' are untested."}, "notes": ["The surface stress is rough: in our test on one face of a metal, it went from 0.8 to 1.9 N/m with the mesh and the thickness.", "The cut breaks 14.1 La–Pt (3.23 to 3.35 Å), 11.8 La–Si (3.20 to 3.31 Å), 7.1 Pt–Si (2.49 to 2.50 Å), 4.7 Pt–Pt (3.04 Å), 2.4 La–Cu (3.20 Å) and 2.4 Pt–Cu (2.50 Å) bonds per nm², besides 4.7 Cu–Si (3.04 Å) contacts, for the two new faces together.", "The slab's two sides differ, so its energy and stress are their means, and any pair of numbers is in the order of the terminations.", "The slab is bare and stoichiometric. A learned potential (PET-OMat) chose its cut and starting positions, from which r²SCAN relaxed it, with its middle held. A reconstruction may have been missed, and no other thickness was tried.", "The values leave out spin–orbit coupling."], "structure": {"cell": {"a": 4.305, "c": 9.875}, "sites": [["La", "2g", 0, 0.5, 0.2599], ["Pt", "1a", 0, 0, 0], ["Pt", "1b", 0.5, 0.5, 0], ["Pt", "2g", 0, 0.5, 0.6298], ["Cu", "1c", 0.5, 0.5, 0.5], ["Si", "1d", 0, 0, 0.5], ["Si", "2g", 0, 0.5, 0.8729]], "relaxed_in": "r²SCAN", "starting_structure": "a calculated one from the Alexandria database", "slab": {"atoms": 30, "thickness_A": 12.9, "surface_cell": {"a": 4.3, "b": 9.88, "gamma": 90.0}}}, "values": {"mean_surface_energy_J_per_m2": 1.32, "work_function_eV": [3.7, 4.08], "mean_tensile_surface_stress_averaged_over_directions_N_per_m": 1.6, "outer_atoms_move_out_from_slab_middle_A": [{"La": -0.15, "Pt": -0.24, "Cu": 0.01, "Si": 0.03}, {"La": -0.05, "Pt": {"least": -0.29, "greatest": 0.05}, "Si": 0.0}]}, "ground_state": {"method": "r²SCAN", "program": "dft", "energy_above_hull_meV_per_atom": 5, "magnetic_order": "none"}, "run_times": {"this_property": ["The learned potential PET-OMat, first guess at the structure, which DFT may not use (10 atoms): 10 s on 4 vCPUs (AMD EPYC).", "The learned potential PET-OMat, screening and relaxations of candidate slabs, 3 runs (at most 112 atoms): from 27 s (1 face) to 3.4 min (13 faces) on 16 vCPUs, summing to 4.5 min.", "r²SCAN relaxation in a fixed cell, 3 runs (cell with vacuum): from 41 s (20 atoms, 81 k-points, 4 steps) to 1.7 min (40 atoms, 24 k-points, 6 steps) on 16 vCPUs (Intel Xeon), summing to 3.5 min.", "r²SCAN single point, 6 runs: from 20 s (10 atoms, 1,183 k-points) to 1.8 min (40 atoms, 45 k-points, cell with vacuum) on 16 vCPUs (Intel Xeon), summing to 6.1 min.", "Together these used 3.8 vCPU-hours.", "These runs were for 3 cuts of its faces together."]}}